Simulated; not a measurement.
{"formula": "TaNiIr2", "space_group": "P4/mmm", "property": "orbital make-up of the electronic states", "method": {"name": "r²SCAN, with Löwdin's projections of the states", "program": "our DFT code", "known_error": "In our tests on 61 crystals, our DFT code and VASP agreed within 0.05 eV on a centre and 1 point on a share nine times in ten, but another choice of orbitals often changes a share by 10 to 60% of itself, and typically moves a centre by 0.1 eV, or by 0.3 for an early metal's d and 0.7 for a metal's p."}, "notes": ["Our DFT code projects the states on free atoms' orbitals, made orthogonal by Löwdin's method, and our own script averages over energy, so counts and shares are approximate.", "A shell's centre is the mean energy of the middle 80% of its filled states, over all its element's atoms, and its marks are the means around their 10% and 90% points. Its count includes its share of the bonds, so a formally empty shell has one too.", "Energies are from the Fermi level, and states are counted down to −12 eV, or −17 for Ta 5d. A shell may have gaps between its marks, so its centre is a mean and needn't be a level. Weight in a distant band can pull a mark far out, and the centre too.", "Densities of states are of both spins, and are converged to about 5%, except beside narrow peaks and in dips. Those at the Fermi level are averaged over about 0.1 eV, so beside a steep edge they take in its tail.", "The rest of the states lies in shells that aren't named, such as most elements' outer s, or in no orbital, as between the atoms. Most metals' empty p shells aren't projected on, so their neighbours' counts and shares take in part of that weight.", "These states are calculated without spin–orbit coupling, which would split Ir 5d and Ta 5d.", "The remaining notes are on the crystal's structure and ground state.", "r²SCAN can give a metal moments that are too large, or that the real one lacks, and can choose the wrong order."], "structure": {"cell": {"a": 3.893, "c": 3.709}, "sites": [["Ta", "1a", 0, 0, 0], ["Ni", "1c", 0.5, 0.5, 0], ["Ir", "2e", 0, 0.5, 0.5]], "relaxed_in": "r²SCAN", "starting_structure": "a calculated one from the Alexandria database"}, "values": {"filled_shells": {"Ta 5d": {"electrons_per_atom": 3.9, "centre_eV": -4.01, "lower_mark_eV": -6.5, "upper_mark_eV": -1.4}, "Ni 3d": {"electrons_per_atom": 8.8, "centre_eV": -2.31, "lower_mark_eV": -4.4, "upper_mark_eV": -1.0}, "Ir 5d": {"electrons_per_atom": 8.0, "centre_eV": -3.65, "lower_mark_eV": -6.0, "upper_mark_eV": -1.1}}, "states_at_the_fermi_level_per_eV_per_atom": 0.34, "mean_states_per_eV_per_atom_in_ranges_from_the_fermi_level": {"−1.5 to 0 eV": 0.85, "−0.3 to 0 eV": 0.47, "0 to 0.3 eV": 0.37, "0 to 1.5 eV": 0.59}, "shares_at_the_fermi_level_percent": {"Ir 5d": 54, "Ni 3d": 29, "Ta 5d": 9, "the rest": 7}, "states_at_the_fermi_level_per_eV_per_atom_of_its_element": {"Ta 5d": 0.13, "Ni 3d": 0.4, "Ir 5d": 0.37}}, "ground_state": {"method": "r²SCAN", "program": "our DFT code", "energy_above_hull_meV_per_atom": 38, "magnetic_order": "ferromagnetic"}, "notes_on_the_results": {"notes": ["Within 1.5 eV of the Fermi level the density of states, per eV and atom and averaged over about 0.1 eV, is highest (1.76) at the lower end of that range. Within 1.5 eV of the Fermi level it is lowest (0.31) at +0.65 eV."]}, "run_times": {"this_property": ["Our DFT code, r²SCAN single point with density of states (4 atoms, 810 k-points, 5,202-point k-mesh for the density of states, spin-polarised): 52 s on 4 vCPUs (AMD EPYC)."]}}